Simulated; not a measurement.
{"formula": "Ti5Zn2Ga", "space_group": "I4/mmm", "property": "Bader charges", "method": {"name": "r²SCAN, with Bader's analysis of the density", "program": "our DFT code", "known_error": "In our tests on over 100 crystals, our DFT code's and VASP's mean charges of an element differed by 0.01 e in the median, and by about 0.3 e at most, in perchlorates, where our DFT code's match a calculation with all the electrons."}, "notes": ["Sites are numbered by element in the order of the structure's list, and are given only where an element's atoms differ by 0.05 e or more.", "A Bader charge is not an oxidation state: in a salt it's usually smaller, and in an alloy it also counts how the atoms share the space.", "Our own script averages the atoms' charges, and gives any maximum of the density on a bond between two like atoms of a non-metal or metalloid to those atoms.", "Electrons between the atoms, as in an electride, count as an atom's unless the density has a maximum there.", "The remaining notes are on the crystal's structure and ground state.", "r²SCAN can give a metal moments that are too large, or that the real one lacks, and can choose the wrong order."], "caution": "The crystal's structure or ground state is in some doubt; see the notes after the results.", "structure": {"cell": {"a": 3.972, "c": 16.081}, "sites": [["Ti", "2a", 0, 0, 0], ["Ti", "8g", 0, 0.5, 0.128], ["Zn", "4e", 0, 0, 0.2503], ["Ga", "2b", 0, 0, 0.5]], "relaxed_in": "r²SCAN", "starting_structure": "a calculated one from the Alexandria database"}, "values": {"mean_charges_e": {"Ti": 0.72, "Zn": -0.99, "Ga": -1.6}, "charges_of_unlike_sites_e": {"Ti1": 0.53, "Ti2": 0.76}, "mean_basin_volumes_Å3": {"Ti": 13.4, "Zn": 18.7, "Ga": 22.5}}, "ground_state": {"method": "r²SCAN", "program": "our DFT code", "energy_above_hull_meV_per_atom": 12, "magnetic_order": "ferrimagnetic", "kind_of_order_is_decided_in_this_method": false}, "notes_on_the_results": {"notes": ["The remaining notes are on the crystal's structure and ground state.", "The magnetic order is undecided, since the lowest states are too close to rank with confidence."]}, "run_times": {"this_property": ["Our DFT code, r²SCAN single point with Bader charges (8 atoms, 784 k-points, spin-polarised): 77 s on 4 vCPUs (AMD EPYC)."]}}